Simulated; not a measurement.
{"material": "amorphous Sn₄₀Ga₃₆Al₂₄ oxide", "nominal_atomic_percent": {"Al": 8.89, "Ga": 13.33, "O": 62.96, "Sn": 14.81}, "how_its_cells_were_made": "The learned potential PET-MAD-S 1.6 cooled 6 melts of about 99 atoms (starting temperature 3500 to 3900 K) at 77 to 85 K/ps, with its pressure corrected to DFT's, to 45% of their starting temperature, and then to 300 K in a few ps. VASP, in r²SCAN+rVV10 without spin, then relaxed each glass's atoms and volume at 0 K. Springs kept the hot anions from pairing. So fast a quench leaves more disorder than a real glass has, and the composition may really crystallise or unmix.", "cells": 6, "density": {"method": "The volume that VASP's r²SCAN+rVV10 gave after the learned potential's quench.", "known_error": "It was 4% from the measured density (root mean square) in 45 oxide glasses and dense films.", "g_per_cm3": 5.49}, "thermal_conductivity": {"method": "Calculated by the harmonic theory of Allen and Feldman, in r²SCAN+rVV10 without spin, by our plane-wave PAW DFT code. That relaxed each cell's atoms again at its volume, to 0.003 eV/Å, and found its force constants by perturbation theory, at 500 eV and Γ. They were interpolated to 4×4×4 wavevectors, with the long-ranged forces of the Born charges. A mode's diffusivity sums its couplings to the others by the heat flux, and we gave that sum's delta function a Gaussian's standard deviation of 1.2 to 1.3 meV, which is four spacings of the lower half of the modes. The modes have Bose–Einstein statistics, and the structure is frozen at every temperature. Anharmonicity, the long free paths of sound waves, any electrons' heat and a film's interfaces are left out.", "known_error": "It usually reads low, and it failed its check on films. For about 55 bulk oxide glasses at room temperature, it gave a median 0.8 of the measured value, and 0.65 to 1.1 for eight in ten. About a quarter of those were measured as diffusivities, which we multiplied by our own heat capacities. For 19 oxide and nitride films the median was 0.8 too, but that range was 0.5 to 1.6, and it predicted the changes between one laboratory's films no better than assuming none. In–Zn and In–Ga–Zn oxides read 0.45 to 0.75, and no oxide of Hf or Zr could be checked. Other temperatures are nearly unchecked, and the cold values can be much lower still, as Si₃N₄'s was at 100 K.", "numerical_tests": "In tests on three to fourteen oxide cells each, other k-points, a higher cutoff or HSE06 moved the value at 300 K by under 2%. Twice the atoms moved Al₂O₃'s by 2%, and SiO₂'s by −1 ± 8%. VASP's force constants, with our own sum, agreed within 3% in two cells.", "cautions": ["Some of these results are doubtful; see the notes after them."], "at_300_k_w_per_m_k": 0.863, "its_standard_error_over_the_cells": 0.02, "by_cell_at_300_k_w_per_m_k": {"1": 0.852, "2": 0.892, "3": 0.862, "4": 0.8, "5": 0.937, "6": 0.838}, "thermal_diffusivity_at_300_k_mm2_per_s": 0.343, "by_temperature_w_per_m_k": {"100 K": 0.434, "150 K": 0.599, "200 K": 0.717, "250 K": 0.802, "300 K": 0.863, "400 K": 0.941, "500 K": 0.984, "600 K": 1.01}, "notes_on_the_results": {"cautions": ["In cell 1, some interpolated modes away from Γ are imaginary, and are left out."]}}, "minimum_thermal_conductivity": {"method": "Cahill and Pohl's formula, for comparison, with the speeds of sound from Voigt's averages of VASP's r²SCAN+rVV10 elastic constants. For those a learned potential proposed how the ions follow a strain.", "known_error": "For about 75 oxides and nitrides, the value at 300 K was a median 1.0 times the measured one, and 0.7 to 1.6 for eight in ten. Such cells' Young's moduli average about a fifth under the measured ones, so the speeds are probably a tenth low.", "longitudinal_and_transverse_speeds_km_per_s": [5.89, 3.04], "at_300_k_w_per_m_k": 1.1, "at_high_temperature_w_per_m_k": 1.3}, "thermodynamics": {"method": "Our harmonic sums over the same r²SCAN+rVV10 modes of our DFT code, at constant volume.", "known_error": "They weren't checked against measurements. They leave out anharmonicity, expansion, the glass transition and the configurational entropy.", "heat_capacity_j_per_g_k": {"100 K": 0.175, "150 K": 0.272, "200 K": 0.351, "250 K": 0.412, "300 K": 0.458, "400 K": 0.519, "500 K": 0.555, "600 K": 0.576}, "vibrational_entropy_at_300_k_j_per_k_and_mole_of_atoms": 17.8, "zero_point_energy_mev_per_atom": 74.7}, "vibrations": {"method": "Our sums over the same harmonic r²SCAN+rVV10 modes and Allen–Feldman diffusivities of our DFT code, with the cells pooled. A participation ratio is 1 where all atoms share a mode's energy equally.", "known_error": "They weren't checked against measurements. In four cells of various glasses, VASP's wavenumbers agreed within about 5 cm⁻¹ (root mean square). So small a cell describes the lowest band poorly, and overstates a localised mode's participation ratio.", "columns": ["per cent of the modes", "their mean diffusivity in mm²/s", "per cent of the conductivity at 300 K", "their mean participation ratio at Γ", "per cent of the infrared intensity at Γ, by the Born charges of every cell"], "by_wavenumber_per_cm": {"0 to 100": [6.3, 0.706, 17.7, 0.24, 0.9], "100 to 200": [17.4, 0.44, 29.6, 0.33, 4.1], "200 to 300": [16.7, 0.341, 20.4, 0.4, 11.5], "300 to 400": [13.0, 0.26, 10.9, 0.37, 13.3], "400 to 500": [11.9, 0.232, 7.6, 0.31, 17.7], "500 to 600": [11.6, 0.242, 6.6, 0.29, 21.2], "600 to 700": [10.1, 0.219, 4.2, 0.23, 17.0], "700 to 800": [8.7, 0.185, 2.4, 0.18, 9.9], "800 to 900": [3.9, 0.105, 0.5, 0.08, 3.5], "900 to 1000": [0.4, 0.036, 0.0, 0.02, 0.7], "1000 to 1100": [0.1, 0.015, 0.0, 0.02, 0.1]}}, "dielectric_response": {"method": "Perturbation theory in r²SCAN+rVV10 by our DFT code, on a shifted 2×2×2 mesh, with the ions' part from the harmonic modes at Γ. One soft mode can dominate that part in a cell, so these are medians over every cell.", "known_error": "These weren't themselves checked against measurements. In 356 oxide cells both constants were a median 2% above those of a method in VASP, whose static constant erred by about 25% against measured oxides. That one was 1.6 to 1.8 times too high for five of nine films with much La or Zr, and only 0.4 to 0.6 of the four highest measured constants, those of Nb₂O₅, SrTa₂O₆, LaLuO₃ and a bismuth borate.", "electronic_dielectric_constant": 3.71, "static_dielectric_constant": 13.4, "mean_born_charges_e": {"Al": 2.93, "Ga": 3.02, "O": -1.99, "Sn": 3.98}}, "run_times": ["r²SCAN+rVV10 relaxation, perturbation theory with a field and Allen–Feldman sums in our DFT code, 6 runs (97 to 100 atoms): 445 to 636 s each on 16 vCPUs (AMD EPYC, Intel Xeon)."]}